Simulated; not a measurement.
{"formula": "Ba2Gd2Si4O13", "space_group": "C2/c", "property": "electric field gradients and quadrupole couplings", "method": {"name": "r²SCAN", "program": "dft", "known_error": "In our tests on 74 crystals, none a known magnet or with a U, 83 quadrupole couplings lay typically 10% from the measured ones, but small ones can be far off, and in four salts with nearly degenerate d orbitals Fe's Mössbauer splittings were mostly 1.6 to 3 times too large."}, "notes": ["The gradients are for atoms at rest. Vzz is the tensor's principal value of largest size. A coupling is the size of eQVzz/h, for the isotope's tabulated quadrupole moment Q (Stone, IAEA, INDC(NDS)-0833, 2021). A site's number counts its element's sites in the structure's order.", "Spin–orbit coupling is left out, which can move the gradients at and beside Gd. In our tests it moved some heavy elements' by next to nothing, and Bi's in Bi₂Se₃ by over half.", "The gradient at Gd is less sure than the known error says: in our tests on three metals, Gd's was 0.4 to 1.6 times the measured one.", "The gradients are those of the magnetic state, whose order, uneven filling of the orbitals or slight distortion can give a site a gradient or an asymmetry that the structure's symmetry forbids. Where it makes a site's atoms differ, the largest is given. An NQR line leaves out the hyperfine field of that order, which would split it.", "The remaining notes are on the crystal's structure and ground state.", "The gap in r²SCAN is typically 20 to 30% too narrow, by our tests.", "r²SCAN can choose the wrong magnetic order, or give one to a crystal that really has none."], "caution": "Some of these results are doubtful; see the notes after them.", "values": {"sites": {"Ba": {"Vzz_1e21_V_per_m2": 11.1, "asymmetry": 0.57, "isotope": "137Ba", "quadrupole_coupling_size_MHz": 63.1, "highest_NQR_line_MHz": 33.2}, "Gd": {"Vzz_1e21_V_per_m2": 9.08, "asymmetry": 0.8, "isotope": "155Gd", "quadrupole_coupling_size_MHz": 279, "highest_NQR_line_MHz": 154}, "Si1": {"Vzz_1e21_V_per_m2": -4.03, "asymmetry": 0.65}, "Si2": {"Vzz_1e21_V_per_m2": 3.68, "asymmetry": 0.57}, "O1": {"Vzz_1e21_V_per_m2": 7.37, "asymmetry": 0.22, "Vzz_axis": "at 18° to its shortest bond (to Si)", "isotope": "17O", "quadrupole_coupling_size_MHz": 4.56, "highest_NQR_line_MHz": 1.36}, "O2": {"Vzz_1e21_V_per_m2": 6.74, "asymmetry": 0.87, "Vzz_axis": "at 28° to its shortest bond (to Si)", "isotope": "17O", "quadrupole_coupling_size_MHz": 4.17, "highest_NQR_line_MHz": 1.13}, "O3": {"Vzz_1e21_V_per_m2": 5.0, "asymmetry": 0.09, "Vzz_axis": "towards a neighbouring Si", "isotope": "17O", "quadrupole_coupling_size_MHz": 3.09, "highest_NQR_line_MHz": 0.927}, "O4": {"Vzz_1e21_V_per_m2": 3.74, "asymmetry": 0.24, "Vzz_axis": "towards a neighbouring Si", "isotope": "17O", "quadrupole_coupling_size_MHz": 2.31, "highest_NQR_line_MHz": 0.686}, "O5": {"Vzz_1e21_V_per_m2": 4.93, "asymmetry": 0.57, "Vzz_axis": "towards a neighbouring Si", "isotope": "17O", "quadrupole_coupling_size_MHz": 3.05, "highest_NQR_line_MHz": 0.867}, "O6": {"Vzz_1e21_V_per_m2": 3.72, "asymmetry": 0.34, "Vzz_axis": "towards a neighbouring Si", "isotope": "17O", "quadrupole_coupling_size_MHz": 2.3, "highest_NQR_line_MHz": 0.675}, "O7": {"Vzz_1e21_V_per_m2": 4.43, "asymmetry": 0.27, "Vzz_axis": "towards a neighbouring Si", "isotope": "17O", "quadrupole_coupling_size_MHz": 2.74, "highest_NQR_line_MHz": 0.811}}}, "structure": {"cell": {"a": 12.919, "b": 5.228, "c": 17.552, "beta": 104.08}, "sites": [["Ba", "8f", 0.1627, 0.0036, 0.3331], ["Gd", "8f", 0.1144, 0.0108, 0.5845], ["Si", "8f", 0.0623, 0.4541, 0.1836], ["Si", "8f", 0.1186, 0.4667, 0.9566], ["O", "4e", 0, 0.3549, 0.25], ["O", "8f", 0.0188, 0.3566, 0.4004], ["O", "8f", 0.071, 0.178, 0.9622], ["O", "8f", 0.0813, 0.2445, 0.6892], ["O", "8f", 0.1572, 0.4006, 0.5411], ["O", "8f", 0.1647, 0.2727, 0.1932], ["O", "8f", 0.2063, 0.4579, 0.9043]], "relaxed_in": "r²SCAN", "starting_structure": "a measured one from the Crystallography Open Database"}, "ground_state": {"method": "r²SCAN", "program": "dft", "energy_above_hull_meV_per_atom": 0, "magnetic_order": "antiferromagnetic", "kind_of_order_is_decided_in_this_method": false}, "notes_on_the_results": {"notes": ["By Löwdin's projections, O1's p orbital along the axis of Vzz holds 1.60 electrons, and the two across it 1.79 each on average; O2's p orbital along the axis of Vzz holds 1.60 electrons, and the two across it 1.78 each on average; O3's p orbital along the axis of Vzz holds 1.62 electrons, and the two across it 1.74 each on average. These counts move charge from anions to cations, so they compare only between sites with like neighbours, and to about 0.03 electron. In our tests an imbalance of under 0.2 electron followed the gradient poorly.", "Where the asymmetry is near 1, Vzz's sign and axis say little.", "The remaining notes are on the crystal's structure and ground state.", "The magnetic order is undecided, since the lowest states are too close to rank with confidence."]}, "run_times": {"this_property": ["r²SCAN single point with electric field gradients (42 atoms, 80 k-points, spin-polarised): 2.3 min on 16 vCPUs (AMD EPYC).", "r²SCAN single point (42 atoms, 80 k-points, spin-polarised): 2.7 min on 16 vCPUs (AMD EPYC).", "Together these used 80 vCPU-minutes."]}}